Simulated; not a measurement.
{"title": "Diffusion of Na through MoP, by Mo vacancies", "series": ["Guests in MoP, on the Mo site", "Na in conducting borides, oxides and phosphides, on a metal's site"], "method": "Plane-wave PAW DFT in our DFT code, in a neutral periodic cell of the ideal crystal, of fixed size, at 0 K, with no zero-point energy or spin–orbit coupling. The learned potential PET-OMat-S 1.0 proposed starting structures, and gives none of the values. r²SCAN relaxed them with quicker settings: a 2×2×2 k-mesh, a smearing of 0.2 eV, coarser grids, larger cores for a host's late metals, and plane waves that fade out around 390 eV. r²SCAN's energies are single points at those structures, on a 5×5×5 mesh (interpolated from a coarser one) with that cutoff at 450 eV and a search for lower electronic and magnetic states, and are extrapolated from a smearing of 0.1 eV to none. PBEsol, RPBE and optB86b-vdW gave single points on the coarse mesh, with spin only where r²SCAN has moments and with those structures stretched to each one's own lattice, and take r²SCAN's correction for the mesh.", "search": "The potential found 9 forms and tried 63 paths between them. r²SCAN then made 10 relaxations, screened the saddles that could matter by single points, and made 5 climbing-image elastic bands, from bent starts. No saddle's vibrations were calculated. The search allows one vacancy, within 5.8 Å of the guest, and at most one host atom on a wrong site, so it leaves out clusters of vacancies. This is diffusion through the perfect lattice, while in a real film grain boundaries are often much faster.", "definitions": "The migration barrier is the highest saddle of the lowest path found on which the guest can travel without end, over the defect's lowest form. The pair has to travel as a whole, so the vacancy must also get round the guest, or leave it and come back. A binding energy is positive where the two attract. The activation energies are the highest saddle over the lone guest on its site, with and without the cost of making the vacancy, and hold at low temperature while few guests are paired. But where a vacancy costs less than the binding energy, most guests on these sites are paired in equilibrium, so the one with equilibrium vacancies counts from the pair, and equals the migration barrier. Clusters aren't allowed for. A guest that prefers another sort of site has to pay that difference too. A removed host atom goes to a reservoir at either of two limits. Each is where the host meets that pure element (body-centred cubic Mo; black P) or, if that comes first, where the other element's vacancies cost nothing. Each method has its own limits, which are named as in r²SCAN. These are outer bounds, which ignore antisites, the host's other compounds and any that the guest would form. A relaxation volume is by how much the defect would swell the crystal at a fixed shape (which the bulk modulus also assumes), and directions are on the conventional cell's three axes.", "known_errors": "Against measurements, the main method's activation energies with equilibrium vacancies, taken at a pure element's chemical potential or midway between the two and not at these records' narrower limits, were 51% off on average (2.25 eV, and at worst 101% too high, for Mo in MoSi₂) for 10 cases in TiC, ZrC, NbC, NiAl, MoSi₂, TiSi₂, CoSi₂ and TiN, and 9 were too high. That misses our mark for the values. The other functionals erred alike. The cell's size and the search's limits explain a part. The rest, which wasn't tested, is probably that real samples are off stoichiometry, and diffuse by clusters of defects or along boundaries. So diffusion in a real film may be many decades faster. The barrier wasn't checked apart from the other terms. In tests, a final mesh 1.6 times as dense moved 9 barriers by 0.01 eV on average (0.4% of their size, and 0.03 eV at most), and 21 vacancies' formation energies by 0.03 eV on average (1.4% of their size, and 0.13 eV at most). Cells of twice the size moved 14 barriers by 0.09 eV on average (3.0% of their size, and 0.39 eV at most), and 12 vacancies' formation energies by 0.07 eV on average (2.3% of their size, and 0.29 eV at most). VASP in our DFT code's place moved 7 barriers by 0.01 eV on average (0.3% of their size, and 0.02 eV at most), and 4 vacancies' formation energies by 0.01 eV on average (0.3% of their size, and 0.02 eV at most). The search can miss a lower path or form. Of 53 routes that a test searched again, twice as hard and with other potentials, 4 ended with a saddle or a resting form over 0.1 eV lower, and 2 with one that much higher, by up to 23% of the barrier. Binding energies are less sure in proportion. The denser mesh moved 7 of them by 0.03 eV on average (9% of their size, and 0.06 eV at most), and the larger cells moved 10 by 0.04 eV (10%, and 0.14 eV at most).", "doubts": ["Some of these results are doubtful; see the notes after them."], "host": {"name": "MoP", "structure": "WC type", "space_group": "P-6m2 (187)", "r²SCAN lattice constants, Å": [3.236, 3.236, 3.181], "r²SCAN bulk modulus, GPa": 233, "supercell": "128 sites, at least 12.73 Å from their images", "formation energy, eV per atom": {"r²SCAN": -0.71, "PBEsol": -0.76, "RPBE": -0.63, "optB86b-vdW": -0.69}, "r²SCAN mean Bader charges, e": {"Mo": 0.81, "P": -0.81}, "r²SCAN chemical potentials, in eV from the pure elements'": {"Mo-rich": {"Mo": 0.0, "P": -1.41}, "P-rich": {"Mo": -1.41, "P": 0.0}}}, "values": {"migration barrier, eV": {"r²SCAN": 3.92, "PBEsol": 4.04, "RPBE": 3.73, "optB86b-vdW": 3.88}, "vacancy's formation energy, eV": {"against pure Mo": {"r²SCAN": 2.31, "PBEsol": 2.41, "RPBE": 2.08, "optB86b-vdW": 2.24}, "Mo-rich": {"r²SCAN": 2.31, "PBEsol": 2.41, "RPBE": 2.08, "optB86b-vdW": 2.24}, "P-rich": {"r²SCAN": 0.9, "PBEsol": 0.88, "RPBE": 0.82, "optB86b-vdW": 0.87}}, "activation energy with equilibrium vacancies, eV": {"Mo-rich": {"r²SCAN": 6.02, "PBEsol": 6.26, "RPBE": 5.58, "optB86b-vdW": 5.92}, "P-rich": {"r²SCAN": 4.61, "PBEsol": 4.74, "RPBE": 4.32, "optB86b-vdW": 4.55}}, "binding energy of the lowest pair, eV": {"r²SCAN": 0.21, "PBEsol": 0.19, "RPBE": 0.23, "optB86b-vdW": 0.2}, "activation energy at a fixed concentration of vacancies, eV": {"r²SCAN": 3.71, "PBEsol": 3.86, "RPBE": 3.5, "optB86b-vdW": 3.68}, "r²SCAN binding energy of a pair 5.6 Å apart, partly with the quicker settings, eV": -0.01, "the path's highest hop that moves the guest": {"in which": "the guest moves 3.03 Å", "its top over the lowest pair, eV": {"r²SCAN": 0.84, "PBEsol": 0.86, "RPBE": 0.78, "optB86b-vdW": 0.84}}, "directions": "That barrier is for travel within the (0 0 1) plane or any equivalent. A vacancy that goes further than 5.8 Å from the guest wasn't tried, and might open more directions at that barrier.", "migration barrier in all three dimensions (an upper bound), eV": {"r²SCAN": 5.35, "PBEsol": 5.64, "RPBE": 5.08, "optB86b-vdW": 5.4}, "agreement": "r²SCAN, PBEsol, RPBE and optB86b-vdW put the migration barrier from 3.73 to 4.04 eV, a spread of 8% of r²SCAN's value."}, "rates": {"about": "Each is log₁₀ of a rate in s⁻¹, as ν exp(−E/kT) with that functional's energy. ν is 4.3 THz, the frequency in a sine-shaped well of the limiting hop's r²SCAN height, length and mass. That leaves out the entropy and the number of equivalent hops, which can add two or more decades, and an error of 0.1 eV is 0.75 decades at 400 °C.", "one pair's passages over the highest saddle": {"100 °C": {"r²SCAN": -40.4, "PBEsol": -42.0, "RPBE": -37.7, "optB86b-vdW": -39.8}, "400 °C": {"r²SCAN": -16.7, "PBEsol": -17.6, "RPBE": -15.3, "optB86b-vdW": -16.4}, "800 °C": {"r²SCAN": -5.8, "PBEsol": -6.4, "RPBE": -4.9, "optB86b-vdW": -5.6}}}, "the lowest form, in r²SCAN": {"form": "The guest is on a site of Mo, 0.11 Å from its centre. Empty site: Mo (3.1 Å from the guest).", "guest's nearest atoms' distances, Å": {"P": [2.55, 2.55, 2.56, 2.56, 2.59, 2.59], "Mo": [3.18, 3.18, 3.18, 3.27, 3.28]}, "guest's Bader charge, e": 0.79, "guest's Bader volume, Å³": 6.7, "guest's moment, μB": 0.0, "relaxation volume, Å³": 4.8, "atoms around the guest (x y z from it, Å)": "P 1.59 -0.99 1.72; P 1.59 -0.99 -1.72; P -0.08 1.95 -1.66; P -0.08 1.95 1.66; P -1.76 -0.91 1.67; P -1.76 -0.91 -1.67; Mo -0.10 0.02 3.18; Mo -0.10 0.02 -3.18; Mo 1.53 -2.79 0.00; Mo -1.74 -2.77 0.00; Mo 1.52 2.90 0.00; Mo -1.72 2.86 0.00; Mo -3.37 0.03 0.00"}, "the highest saddle, in r²SCAN": {"on a hop in which": "an atom of Mo moves 3.26 Å", "that atom's nearest atoms' distances, Å": {"P": [2.25, 2.39, 2.4, 2.66, 2.74], "Mo": [2.6]}, "guest's nearest atoms' distances, Å": {"P": [2.53, 2.55, 2.56, 2.57, 2.58, 2.58], "Mo": [3.14, 3.18, 3.25, 3.28, 3.28]}, "guest's Bader charge, e": 0.79, "guest's Bader volume, Å³": 6.7, "guest's moment, μB": 0.0, "relaxation volume, Å³": 11.2, "atoms around the guest (x y z from it, Å)": "P 1.39 -0.93 1.89; P 1.62 -0.88 -1.76; P -1.71 -0.93 -1.66; P -0.04 1.96 -1.66; P -0.06 1.97 1.67; P -1.74 -0.93 1.67; Mo 2.88 -1.23 0.23; Mo -0.07 0.06 -3.18; Mo -0.16 0.09 3.24; Mo -1.72 -2.79 0.01; Mo 1.56 2.88 0.00; Mo -3.32 0.03 0.00; Mo -1.68 2.88 0.00"}, "path": {"about": "Energies here are r²SCAN's with the quicker settings, over form A, which is the lowest with the final ones. These hops can be repeated without end, and each round advances the guest by 2.8 Å along [1 -1 0] on average.", "forms": {"A": {"energy, eV": 0.0, "form": "The guest is on a site of Mo, 0.11 Å from its centre. Empty site: Mo (3.1 Å from the guest)."}, "B": {"energy, eV": 3.62, "form": "The guest is on a site of Mo, 0.12 Å from its centre. Empty or shared sites: Mo (3.1 Å from the guest), Mo (5.5 Å from the guest). An atom of Mo (4.4 Å from the guest) lies off the sites, 2.27 Å from an atom of P."}, "C": {"energy, eV": 0.26, "form": "The guest is on a site of Mo, 0.01 Å from its centre. Empty site: Mo (5.6 Å from the guest)."}}, "hops": [{"from": "A", "to": "B", "in which": "an atom of Mo moves 1.68 Å", "top, eV": 3.86}, {"from": "B", "to": "C", "in which": "an atom of Mo moves 1.64 Å", "top, eV": 3.84}, {"from": "C", "to": "B", "in which": "an atom of Mo moves 1.64 Å", "top, eV": 3.84}, {"from": "B", "to": "A", "in which": "an atom of Mo moves 1.68 Å", "top, eV": 3.86}, {"from": "A", "to": "A", "in which": "an atom of Mo moves 3.26 Å", "top, eV": 3.84}, {"from": "A", "to": "A", "in which": "the guest moves 3.03 Å", "top, eV": 0.85}]}, "notes_on_the_results": {"doubts": ["The final run for the highest saddle fell 0.02 eV into another electronic or magnetic state, and the atoms weren't relaxed again.", "The final run for another saddle fell 0.10 eV into another electronic or magnetic state, and the atoms weren't relaxed again."]}, "run_times": ["r²SCAN relaxation of the perfect supercell, in our DFT code (128 atoms): 72 s on 16 vCPUs (AMD EPYC).", "r²SCAN single points at the full cutoff, on the fine mesh with a search for lower electronic states, and on the coarse mesh, in our DFT code (128 atoms): 1,116 s on 16 vCPUs (Intel Xeon).", "single points in PBEsol, RPBE, optB86b-vdW, in our DFT code, 2 runs (127 to 128 atoms): 131 to 164 s each on 8 vCPUs (AMD EPYC).", "relaxations of a reference crystal or molecule in each functional, in our DFT code, 8 runs (1 to 8 atoms): 5 to 62 s each on 8 vCPUs (AMD EPYC).", "a search for forms and paths with the learned potential PET-OMat-S 1.0, which only proposes structures (127 atoms): 465 s on 8 vCPUs (Intel Xeon).", "a stretch of the search for the lowest path, which is many r²SCAN relaxations and elastic bands, in our DFT code (127 atoms): 133 s on one H100.", "r²SCAN single points at the full cutoff, on the fine mesh with a search for lower electronic states, and on the coarse mesh, in our DFT code, 7 runs (127 to 128 atoms): 35 to 63 s each on one H100.", "single points in PBEsol, RPBE, optB86b-vdW, in our DFT code, 2 runs (127 to 128 atoms): 10 to 130 s each on one H100.", "a search for single sites' forms with the learned potential PET-OMat-S 1.0, which only proposes structures, 2 runs (127 to 128 atoms): 43 to 412 s each on 4 vCPUs (AMD EPYC).", "r²SCAN relaxations of one site, in our DFT code, 2 runs (127 to 128 atoms): 73 to 177 s each on 8 vCPUs (AMD EPYC, Intel Xeon Platinum 8488C).", "r²SCAN single points at the full cutoff, on the fine mesh with a search for lower electronic states, and on the coarse mesh, in our DFT code (127 atoms): 407 s on 32 vCPUs (AMD EPYC)."]}